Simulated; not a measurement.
{"formula": "CrFe4Pd", "space_group": "F-43m", "property": "Bader charges", "method": {"name": "r²SCAN, with Bader's analysis of the density", "program": "our DFT code", "known_error": "In our tests on over 100 crystals, our DFT code's and VASP's mean charges of an element differed by 0.01 e in the median, and by about 0.3 e at most, in perchlorates, where our DFT code's match a calculation with all the electrons."}, "notes": ["A Bader charge is not an oxidation state: in a salt it's usually smaller, and in an alloy it also counts how the atoms share the space.", "Our own script averages the atoms' charges, and gives any maximum of the density on a bond between two like atoms of a non-metal or metalloid to those atoms.", "Electrons between the atoms, as in an electride, count as an atom's unless the density has a maximum there.", "The remaining notes are on the crystal's structure and ground state.", "r²SCAN puts the magnetic metals Cr, Fe and Co too low in energy beside many of their compounds, so one that has been made can seem unstable, most of all where that element is among its competing phases.", "r²SCAN can give a metal moments that are too large, or that the real one lacks, and can choose the wrong order."], "structure": {"cell": {"a": 6.781}, "sites": [["Cr", "4a", 0, 0, 0], ["Fe", "16e", 0.6251, 0.6251, 0.6251], ["Pd", "4c", 0.25, 0.25, 0.25]], "relaxed_in": "r²SCAN", "starting_structure": "a calculated one from the Alexandria database"}, "values": {"mean_charges_e": {"Cr": 0.76, "Fe": -0.01, "Pd": -0.73}, "mean_basin_volumes_Å3": {"Cr": 12.0, "Fe": 12.0, "Pd": 18.0}}, "ground_state": {"method": "r²SCAN", "program": "our DFT code", "energy_above_hull_meV_per_atom": 87, "magnetic_order": "ferrimagnetic"}, "run_times": {"this_property": ["Our DFT code, r²SCAN single point with Bader charges (6 atoms, 11×11×11 k-mesh, spin-polarised): 51 s on 4 vCPUs (AMD EPYC)."]}}